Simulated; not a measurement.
{"formula": "CoPd2Pt5", "space_group": "Fmmm", "property": "a calculation that gave no result", "of": {"calculation": "magnetocrystalline anisotropy", "settings": {"functional": "r2SCAN", "self-consistent": false}}, "method": {"name": "magnetocrystalline anisotropy, for the crystal as relaxed in r²SCAN", "program": "dft"}, "notes": ["The remaining notes are on the crystal's structure and ground state.", "r²SCAN puts the magnetic metals Cr, Fe and Co too low in energy beside many of their compounds, so one that has been made can seem unstable, most of all where that element is among its competing phases.", "r²SCAN can give a metal moments that are too large, or that the real one lacks, and can choose the wrong order."], "structure": {"cell": {"a": 5.494, "b": 7.793, "c": 11.06}, "sites": [["Co", "4a", 0, 0, 0], ["Pd", "8i", 0, 0, 0.2491], ["Pt", "4b", 0, 0, 0.5], ["Pt", "16j", 0.25, 0.25, 0.1228]], "relaxed_in": "r²SCAN", "starting_structure": "a calculated one from the Alexandria database"}, "ground_state": {"method": "r²SCAN", "program": "dft", "energy_above_hull_meV_per_atom": 17, "magnetic_order": "ferromagnetic"}, "notes_on_the_results": {"notes": ["The anisotropy is not settled, since the finest k-mesh gives K = 1.00 MJ/m³, but only to within about 0.47. Spin–orbit coupling is added to the collinear state by second variation. In r²SCAN the spin moments within atomic spheres are Co 2.35, Pd 0.25, Pt1 0.32, Pt2 0.31 μB. The net spin moment gives μ₀M = 0.42 T. The magnetic atoms are taken to be those of Co. The finest k-mesh has 9,720 points, with 75 empty bands and a smearing of 0.1 eV.", "The remaining notes are on the crystal's structure and ground state.", "The crystal lies 17 meV per atom above another structure of this formula, one built by analogy with a form of FePd₂Pt₅, in space group I4/mmm."]}, "run_times": {"this_calculation": ["r²SCAN single point with force-theorem magnetic anisotropy, 3 runs (8 atoms, 360 k-points, spin-polarised): from 27 s to 6.9 min (9,720-point k-mesh for the non-self-consistent bands) on 16 vCPUs, summing to 8.4 min.", "pymatgen, Ewald sums of magnetic dipoles: 1 s on 4 vCPUs (AMD EPYC).", "Together these used 2.2 vCPU-hours."]}}